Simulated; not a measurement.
{"material": "amorphous Zn₀.₆Y₀.₄O₁.₂ on AlGaAs₂", "family": "amorphous insulators on silicon, germanium and other cubic channels", "design": {"channel": "AlGaAs2", "host": "Zn", "guest": "Y", "share": 0.4, "nitrogen": 0}, "what": "one periodic stack of amorphous Zn₀.₆Y₀.₄O₁.₂ and AlGaAs₂(001), with two interfaces", "formula": "Al24Ga24Y28Zn42As40O96", "method": "A stack is periodic, with two abrupt interfaces on AlGaAs₂(001), and has no native oxide, interlayer, hydrogen or fixed charge. Both of the channel's faces end in Al and Ga. The insulator has just enough extra anions to take the electrons of the faces' cut bonds. The channel is an unstrained, ordered cell of eight atoms, and not a random alloy. The insulator was melted and quenched between the faces by the learned potential PET-MAD, with every mass set to 25 u, under restraints that keep the channel whole, its back bonds free of anions, the anions apart and the film unpolarised. Then r²SCAN relaxed it for up to about eight steps at one k-point, with the channel's inner planes held, and lined up the two sides by the potentials at their atoms. The insulator's edges are medians over 6 cells of the glass alone, which PET-MAD quenched and r²SCAN relaxed. They are from PBE0 with 1/ε∞ of exact exchange, in one snapshot of PET-MAD's zero-point and 300 K vibrations. The channel's edges are HSE06's at r²SCAN's lattice, with the valence edge raised as spin–orbit coupling raises r²SCAN's. The code is our DFT code, but for the channel's lattice and spin–orbit shift and the glass's ε∞, which are VASP's.", "check_against_measurements": {"summary": "This method failed its check, against internal photoemission from one group on 12 channels and photoemission from seven groups on silicon. Between channels, a change in the insulator's conduction edge over the channel's valence edge was 0.68 eV off (root mean square), where 0.5 was allowed and predicting no change gives 0.70. A change of insulator was 0.69 eV off for electrons, against 0.64, and 0.87 for holes, against 0.92. Without silica, both were about twice as far off as predicting no change. Against internal photoemission, the conduction edges of insulators other than silica lay 0.5 eV too low on silicon, on average, and 0.5 eV too high on germanium. Barriers for holes were 0.7 eV too high on average, and Al₂O₃'s and HfO₂'s on silicon 0.9 to 2.3 eV too high. Nine of the alloy channels weren't compared, SiGe among them. The channel's gap, which the barrier for electrons subtracts, is unchecked, as are the density, the permittivity and the bonds.", "properties": {}}, "caveats": ["The potential feels no long-range field, and it sets where the ions near the interface end up, and so the interface's dipole. Melting eight pairs again in r²SCAN moved their mean barriers by up to 0.7 eV, and the standard errors leave that out.", "A stack has a gap if r²SCAN gives it over 0.3 eV at its one k-point. The others are averaged in, and the mean is unsound if they are the majority.", "By our own rule, a cell is partly crystallised if its cations' strongest Bragg peak is over half a perfect crystal's. Glassy ones have 0.15 to 0.4 of it, and some lie between.", "The hybrid's gaps of these glasses can miss those of real films by about 2 eV either way. Silica's is 9.9 eV against a measured 8.9 (Afanas'ev and Stesmans, 2000)."], "this_stack": {"electron_barrier_ev": -0.314, "hole_barrier_ev": 2.772, "r2scan_gap_at_one_k_point_ev": 1.325}, "mean_of_all_stacks": {"electron_barrier_ev": -0.25, "hole_barrier_ev": 2.708, "percent_with_a_gap": 100.0}, "partly_crystallised": false, "strongest_bragg_peak_of_the_cations": 0.186, "mean_atom_of_the_channel_faces": {"bonds_to_insulator_anions": 2.0, "bonds_to_insulator_cations": 0.125, "bonds_along_the_face": 0.0, "share_with_under_four_bonds": 0.0}, "largest_force_left_ev_angstrom": 0.052, "quench_ps": 15.3, "structure_from_learned_potential": {"lattice_angstrom": [[11.347, 0.0, 0.0], [0.0, 11.347, 0.0], [0.0, 0.0, 33.36]], "sites_fractional": [["Al", 0.9654, 0.9701, 0.4301], ["Ga", 0.2807, 0.2648, 0.4322], ["Al", 0.0459, 0.5334, 0.4286], ["Ga", 0.2268, 0.7506, 0.4237], ["Al", 0.527, 0.0134, 0.4314], ["Ga", 0.719, 0.2289, 0.4237], ["Al", 0.4544, 0.4956, 0.4338], ["Ga", 0.7599, 0.764, 0.4177], ["As", 0.1347, 0.3748, 0.3873], ["As", 0.3812, 0.1204, 0.3879], ["As", 0.1102, 0.8811, 0.3824], ["As", 0.3705, 0.6317, 0.384], ["As", 0.6104, 0.3855, 0.3884], ["As", 0.8748, 0.1262, 0.386], ["As", 0.6189, 0.8802, 0.3805], ["As", 0.8832, 0.6193, 0.3846], ["Al", 0.0029, 0.2529, 0.3433], ["Ga", 0.2493, 0.0025, 0.3424], ["Al", 0.9979, 0.749, 0.3396], ["Ga", 0.2504, 0.4994, 0.3413], ["Al", 0.4993, 0.2507, 0.3426], ["Ga", 0.7529, 0.0037, 0.3403], ["Al", 0.4977, 0.7489, 0.3401], ["Ga", 0.747, 0.497, 0.3427], ["As", 0.1246, 0.125, 0.2976], ["As", 0.3754, 0.375, 0.2976], ["As", 0.1246, 0.625, 0.2976], ["As", 0.3754, 0.875, 0.2976], ["As", 0.6246, 0.125, 0.2976], ["As", 0.8754, 0.375, 0.2976], ["As", 0.6246, 0.625, 0.2976], ["As", 0.8754, 0.875, 0.2976], ["Al", 0.0, 0.0, 0.2551], ["Ga", 0.25, 0.25, 0.2551], ["Al", 0.0, 0.5, 0.2551], ["Ga", 0.25, 0.75, 0.2551], ["Al", 0.5, 0.0, 0.2551], ["Ga", 0.75, 0.25, 0.2551], ["Al", 0.5, 0.5, 0.2551], ["Ga", 0.75, 0.75, 0.2551], ["As", 0.1246, 0.375, 0.2126], ["As", 0.3754, 0.125, 0.2126], ["As", 0.1246, 0.875, 0.2126], ["As", 0.3754, 0.625, 0.2126], ["As", 0.6246, 0.375, 0.2126], ["As", 0.8754, 0.125, 0.2126], ["As", 0.6246, 0.875, 0.2126], ["As", 0.8754, 0.625, 0.2126], ["Al", 0.0, 0.25, 0.1701], ["Ga", 0.25, 0.0, 0.1701], ["Al", 0.0, 0.75, 0.1701], ["Ga", 0.25, 0.5, 0.1701], ["Al", 0.5, 0.25, 0.1701], ["Ga", 0.75, 0.0, 0.1701], ["Al", 0.5, 0.75, 0.1701], ["Ga", 0.75, 0.5, 0.1701], ["As", 0.1246, 0.125, 0.1276], ["As", 0.3754, 0.375, 0.1276], ["As", 0.1246, 0.625, 0.1276], ["As", 0.3754, 0.875, 0.1276], ["As", 0.6246, 0.125, 0.1276], ["As", 0.8754, 0.375, 0.1276], ["As", 0.6246, 0.625, 0.1276], ["As", 0.8754, 0.875, 0.1276], ["Al", 0.0026, 0.0004, 0.0848], ["Ga", 0.2497, 0.2525, 0.0848], ["Al", 0.9973, 0.5011, 0.0822], ["Ga", 0.2511, 0.7503, 0.0852], ["Al", 0.5003, 0.9996, 0.0845], ["Ga", 0.7508, 0.2508, 0.0828], ["Al", 0.5054, 0.4942, 0.0841], ["Ga", 0.7534, 0.7426, 0.0825], ["As", 0.1282, 0.3771, 0.0395], ["As", 0.3817, 0.1344, 0.0421], ["As", 0.1274, 0.8734, 0.042], ["As", 0.3829, 0.6273, 0.0438], ["As", 0.6185, 0.3645, 0.0377], ["As", 0.8901, 0.1352, 0.0416], ["As", 0.6194, 0.8699, 0.0414], ["As", 0.8734, 0.6152, 0.0356], ["Al", 0.0378, 0.2336, 0.9938], ["Ga", 0.2455, 0.0194, 0.0038], ["Al", 0.9771, 0.7763, 0.9989], ["Ga", 0.2699, 0.4962, 0.0014], ["Al", 0.4687, 0.2702, 0.9904], ["Ga", 0.7683, 0.9907, 0.0082], ["Al", 0.5244, 0.715, 0.9969], ["Ga", 0.7252, 0.493, 0.9914], ["O", 0.7878, 0.2516, 0.5674], ["O", 0.242, 0.703, 0.882], ["O", 0.6464, 0.3028, 0.6364], ["O", 0.5549, 0.3301, 0.5478], ["O", 0.525, 0.9271, 0.4761], ["O", 0.5874, 0.7556, 0.8449], ["Y", 0.6437, 0.4936, 0.7637], ["Zn", 0.2597, 0.2866, 0.84], ["Y", 0.9687, 0.0905, 0.8517], ["Y", 0.4812, 0.2076, 0.7793], ["O", 0.7537, 0.7607, 0.5542], ["O", 0.3732, 0.2606, 0.7266], ["O", 0.468, 0.778, 0.9527], ["Y", 0.755, 0.9387, 0.5858], ["Y", 0.2881, 0.0322, 0.8671], ["O", 0.7908, 0.5045, 0.639], ["Y", 0.7976, 0.2013, 0.9315], ["O", 0.8105, 0.8133, 0.645], ["Zn", 0.8463, 0.6544, 0.6526], ["Zn", 0.087, 0.9366, 0.7071], ["Y", 0.3081, 0.1135, 0.6856], ["Zn", 0.66, 0.4318, 0.6753], ["Zn", 0.6547, 0.8418, 0.6651], ["O", 0.1263, 0.1146, 0.7234], ["Zn", 0.8899, 0.7247, 0.7372], ["O", 0.8423, 0.8863, 0.4434], ["O", 0.7953, 0.6639, 0.8943], ["Y", 0.8013, 0.7139, 0.8257], ["O", 0.6554, 0.3133, 0.7926], ["O", 0.6791, 0.1408, 0.8775], ["O", 0.0384, 0.4796, 0.8732], ["O", 0.3674, 0.3984, 0.6313], ["O", 0.874, 0.2779, 0.8715], ["Y", 0.3776, 0.8053, 0.7074], ["O", 0.2981, 0.1358, 0.8097], ["Zn", 0.8357, 0.4102, 0.487], ["Zn", 0.4729, 0.4342, 0.8498], ["O", 0.1477, 0.3312, 0.6844], ["O", 0.4809, 0.5805, 0.4772], ["Zn", 0.1809, 0.2421, 0.5248], ["O", 0.5778, 0.8691, 0.7127], ["O", 0.1448, 0.9244, 0.895], ["Y", 0.251, 0.763, 0.5276], ["O", 0.6442, 0.1473, 0.7295], ["Zn", 0.5708, 0.7258, 0.5729], ["O", 0.1896, 0.3726, 0.7949], ["Zn", 0.6297, 0.154, 0.6723], ["O", 0.6727, 0.8798, 0.9126], ["O", 0.309, 0.3103, 0.5562], ["O", 0.1791, 0.8006, 0.5909], ["O", 0.0378, 0.7596, 0.951], ["O", 0.2375, 0.1589, 0.6231], ["Y", 0.6583, 0.181, 0.5198], ["Y", 0.6068, 0.693, 0.9102], ["Zn", 0.2085, 0.0049, 0.4815], ["O", 0.2636, 0.966, 0.5378], ["Zn", 0.1368, 0.2951, 0.7428], ["O", 0.6945, 0.0727, 0.9681], ["O", 0.6277, 0.6184, 0.9751], ["O", 0.0585, 0.1366, 0.5507], ["Y", 0.698, 0.4299, 0.583], ["Y", 0.8124, 0.2479, 0.7482], ["O", 0.0534, 0.6684, 0.5401], ["O", 0.037, 0.9958, 0.4749], ["O", 0.4766, 0.1244, 0.6509], ["O", 0.2363, 0.5565, 0.7275], ["O", 0.5849, 0.8537, 0.6122], ["O", 0.9186, 0.898, 0.7249], ["O", 0.5324, 0.0289, 0.797], ["O", 0.493, 0.1884, 0.9475], ["O", 0.6822, 0.738, 0.4689], ["Zn", 0.038, 0.5141, 0.5199], ["Zn", 0.7415, 0.6458, 0.5103], ["O", 0.9863, 0.2847, 0.9479], ["O", 0.9866, 0.6919, 0.788], ["Y", 0.8719, 0.8501, 0.9187], ["O", 0.9774, 0.4708, 0.4694], ["O", 0.2059, 0.636, 0.8079], ["O", 0.9582, 0.62, 0.6969], ["O", 0.0657, 0.9769, 0.8043], ["Zn", 0.3014, 0.7822, 0.6258], ["Zn", 0.1478, 0.6948, 0.7577], ["O", 0.1718, 0.786, 0.71], ["Zn", 0.5173, 0.1906, 0.891], ["O", 0.245, 0.5761, 0.953], ["O", 0.5451, 0.5588, 0.5774], ["Zn", 0.0429, 0.1763, 0.6705], ["Y", 0.1101, 0.807, 0.8397], ["O", 0.1295, 0.1153, 0.9798], ["Y", 0.4467, 0.2397, 0.597], ["O", 0.3235, 0.9783, 0.7364], ["Zn", 0.8971, 0.9624, 0.7789], ["O", 0.2781, 0.8408, 0.4669], ["Zn", 0.4, 0.5585, 0.6102], ["O", 0.374, 0.6639, 0.656], ["O", 0.8648, 0.8752, 0.9861], ["Y", 0.5238, 0.9803, 0.949], ["Zn", 0.1335, 0.6285, 0.6826], ["O", 0.9144, 0.8572, 0.8538], ["O", 0.5244, 0.0701, 0.5646], ["O", 0.0411, 0.0057, 0.6542], ["O", 0.9814, 0.2927, 0.6243], ["Zn", 0.6075, 0.7733, 0.7639], ["O", 0.6162, 0.1246, 0.4508], ["O", 0.9512, 0.924, 0.5717], ["Zn", 0.4747, 0.9822, 0.6181], ["Y", 0.1746, 0.3483, 0.6117], ["Zn", 0.8155, 0.2198, 0.6308], ["O", 0.882, 0.2207, 0.6889], ["O", 0.9798, 0.3695, 0.7529], ["O", 0.8501, 0.1236, 0.8001], ["Zn", 0.3974, 0.9316, 0.786], ["Zn", 0.9545, 0.2702, 0.5646], ["O", 0.7689, 0.4194, 0.7206], ["O", 0.3741, 0.3822, 0.4579], ["O", 0.7697, 0.0184, 0.5237], ["Zn", 0.1911, 0.0554, 0.7736], ["Y", 0.394, 0.6945, 0.8334], ["Zn", 0.3733, 0.468, 0.9259], ["Y", 0.6296, 0.9572, 0.8511], ["O", 0.1426, 0.6342, 0.4494], ["Zn", 0.0902, 0.3215, 0.9021], ["O", 0.4556, 0.5176, 0.7996], ["Y", 0.2335, 0.7821, 0.9408], ["O", 0.9169, 0.0469, 0.914], ["O", 0.4692, 0.0124, 0.8863], ["O", 0.7356, 0.6663, 0.761], ["O", 0.2922, 0.582, 0.5609], ["O", 0.7669, 0.2725, 0.4751], ["O", 0.4392, 0.7631, 0.7704], ["O", 0.7966, 0.5071, 0.5314], ["Zn", 0.7128, 0.9126, 0.4833], ["Zn", 0.1391, 0.625, 0.5899], ["Zn", 0.5033, 0.7497, 0.4804], ["O", 0.3823, 0.3922, 0.9777], ["Zn", 0.1811, 0.5501, 0.8933], ["O", 0.7529, 0.0539, 0.6412], ["Zn", 0.4368, 0.9618, 0.5295], ["O", 0.4519, 0.273, 0.846], ["Zn", 0.9281, 0.7654, 0.5548], ["Y", 0.356, 0.4323, 0.6953], ["O", 0.2983, 0.8753, 0.8291], ["Zn", 0.9492, 0.0288, 0.5224], ["Y", 0.0165, 0.4914, 0.8032], ["Zn", 0.2934, 0.502, 0.781], ["O", 0.4724, 0.5568, 0.8881], ["Zn", 0.0851, 0.0539, 0.9287], ["Zn", 0.8787, 0.9622, 0.6696], ["O", 0.3145, 0.9583, 0.9585], ["O", 0.1118, 0.5333, 0.6357], ["O", 0.342, 0.9264, 0.6523], ["O", 0.8297, 0.5171, 0.8252], ["Zn", 0.6471, 0.9938, 0.7516], ["O", 0.0788, 0.3792, 0.5493], ["O", 0.7341, 0.893, 0.7917], ["O", 0.448, 0.7856, 0.5371], ["O", 0.2571, 0.3903, 0.889], ["Y", 0.8541, 0.4742, 0.8898], ["Y", 0.4125, 0.4543, 0.5263], ["O", 0.1355, 0.1686, 0.8774], ["Y", 0.9479, 0.4177, 0.6829], ["O", 0.5342, 0.4868, 0.7098], ["Zn", 0.7434, 0.2421, 0.8353], ["Y", 0.1377, 0.0035, 0.5929], ["O", 0.2296, 0.1751, 0.4749], ["O", 0.7584, 0.4078, 0.9446]]}, "structure_after_r2scan": {"lattice_angstrom": [[11.347, 0.0, 0.0], [0.0, 11.347, 0.0], [0.0, 0.0, 33.36]], "sites_fractional": [["Al", 0.9657, 0.9729, 0.4294], ["Ga", 0.2804, 0.2643, 0.4322], ["Al", 0.0429, 0.5313, 0.428], ["Ga", 0.2248, 0.7496, 0.4243], ["Al", 0.5259, 0.0101, 0.4303], ["Ga", 0.7166, 0.2276, 0.4238], ["Al", 0.4557, 0.4943, 0.4338], ["Ga", 0.7616, 0.763, 0.4182], ["As", 0.1348, 0.3733, 0.3873], ["As", 0.3806, 0.1202, 0.3878], ["As", 0.1108, 0.8811, 0.3825], ["As", 0.37, 0.6321, 0.3848], ["As", 0.6098, 0.3841, 0.3882], ["As", 0.8738, 0.1286, 0.386], ["As", 0.62, 0.8771, 0.3804], ["As", 0.8822, 0.6189, 0.3844], ["Al", 0.0029, 0.253, 0.3429], ["Ga", 0.2493, 0.002, 0.3422], ["Al", 0.9977, 0.7491, 0.3397], ["Ga", 0.2505, 0.4997, 0.3415], ["Al", 0.4989, 0.2501, 0.3422], ["Ga", 0.7532, 0.0037, 0.3404], ["Al", 0.4969, 0.7476, 0.3401], ["Ga", 0.7464, 0.4966, 0.3424], ["As", 0.1246, 0.125, 0.2976], ["As", 0.3754, 0.375, 0.2976], ["As", 0.1246, 0.625, 0.2976], ["As", 0.3754, 0.875, 0.2976], ["As", 0.6246, 0.125, 0.2976], ["As", 0.8754, 0.375, 0.2976], ["As", 0.6246, 0.625, 0.2976], ["As", 0.8754, 0.875, 0.2976], ["Al", 0.0, 0.0, 0.2551], ["Ga", 0.25, 0.25, 0.2551], ["Al", 0.0, 0.5, 0.2551], ["Ga", 0.25, 0.75, 0.2551], ["Al", 0.5, 0.0, 0.2551], ["Ga", 0.75, 0.25, 0.2551], ["Al", 0.5, 0.5, 0.2551], ["Ga", 0.75, 0.75, 0.2551], ["As", 0.1246, 0.375, 0.2126], ["As", 0.3754, 0.125, 0.2126], ["As", 0.1246, 0.875, 0.2126], ["As", 0.3754, 0.625, 0.2126], ["As", 0.6246, 0.375, 0.2126], ["As", 0.8754, 0.125, 0.2126], ["As", 0.6246, 0.875, 0.2126], ["As", 0.8754, 0.625, 0.2126], ["Al", 0.0, 0.25, 0.1701], ["Ga", 0.25, 0.0, 0.1701], ["Al", 0.0, 0.75, 0.1701], ["Ga", 0.25, 0.5, 0.1701], ["Al", 0.5, 0.25, 0.1701], ["Ga", 0.75, 0.0, 0.1701], ["Al", 0.5, 0.75, 0.1701], ["Ga", 0.75, 0.5, 0.1701], ["As", 0.1246, 0.125, 0.1276], ["As", 0.3754, 0.375, 0.1276], ["As", 0.1246, 0.625, 0.1276], ["As", 0.3754, 0.875, 0.1276], ["As", 0.6246, 0.125, 0.1276], ["As", 0.8754, 0.375, 0.1276], ["As", 0.6246, 0.625, 0.1276], ["As", 0.8754, 0.875, 0.1276], ["Al", 0.0041, 0.9998, 0.0843], ["Ga", 0.251, 0.2512, 0.0848], ["Al", 0.9986, 0.5, 0.0823], ["Ga", 0.2517, 0.7497, 0.0854], ["Al", 0.501, 0.9987, 0.0843], ["Ga", 0.7513, 0.2501, 0.0832], ["Al", 0.5054, 0.4943, 0.0839], ["Ga", 0.7547, 0.7413, 0.0829], ["As", 0.1303, 0.3767, 0.0395], ["As", 0.3831, 0.1332, 0.0415], ["As", 0.1299, 0.8723, 0.0411], ["As", 0.384, 0.6287, 0.0436], ["As", 0.6189, 0.3633, 0.0378], ["As", 0.8908, 0.1358, 0.0414], ["As", 0.6216, 0.8686, 0.0417], ["As", 0.8737, 0.614, 0.0356], ["Al", 0.0387, 0.2334, 0.9942], ["Ga", 0.248, 0.0185, 0.0022], ["Al", 0.9778, 0.775, 0.9992], ["Ga", 0.2725, 0.4954, 0.0017], ["Al", 0.4703, 0.2696, 0.9903], ["Ga", 0.77, 0.9898, 0.0079], ["Al", 0.5276, 0.7153, 0.9972], ["Ga", 0.7258, 0.492, 0.9914], ["O", 0.7865, 0.2495, 0.5677], ["O", 0.2443, 0.7031, 0.8822], ["O", 0.654, 0.3017, 0.6378], ["O", 0.5524, 0.3284, 0.549], ["O", 0.5221, 0.9242, 0.4752], ["O", 0.5934, 0.7541, 0.8445], ["Y", 0.6447, 0.4948, 0.7638], ["Zn", 0.2634, 0.2831, 0.8415], ["Y", 0.9724, 0.0922, 0.8522], ["Y", 0.4836, 0.2075, 0.7799], ["O", 0.7554, 0.7585, 0.5565], ["O", 0.3759, 0.263, 0.7275], ["O", 0.473, 0.7805, 0.9531], ["Y", 0.7547, 0.9387, 0.5856], ["Y", 0.2905, 0.0277, 0.8705], ["O", 0.794, 0.5051, 0.6394], ["Y", 0.7998, 0.2011, 0.9317], ["O", 0.8173, 0.8138, 0.6444], ["Zn", 0.8513, 0.655, 0.652], ["Zn", 0.0929, 0.9354, 0.7086], ["Y", 0.3067, 0.12, 0.6857], ["Zn", 0.6627, 0.4324, 0.676], ["Zn", 0.6639, 0.8473, 0.6657], ["O", 0.1277, 0.1111, 0.7253], ["Zn", 0.8935, 0.7227, 0.7376], ["O", 0.8416, 0.8894, 0.4418], ["O", 0.7986, 0.6622, 0.8947], ["Y", 0.8038, 0.7114, 0.8265], ["O", 0.6577, 0.3148, 0.7927], ["O", 0.6829, 0.1403, 0.8774], ["O", 0.0423, 0.4793, 0.8734], ["O", 0.3671, 0.3961, 0.6309], ["O", 0.877, 0.2773, 0.8712], ["Y", 0.3852, 0.8129, 0.7084], ["O", 0.3041, 0.131, 0.8119], ["Zn", 0.8322, 0.4117, 0.4867], ["Zn", 0.4785, 0.4355, 0.8498], ["O", 0.1578, 0.3168, 0.6835], ["O", 0.4829, 0.5783, 0.4774], ["Zn", 0.1768, 0.2432, 0.5235], ["O", 0.5846, 0.8705, 0.7131], ["O", 0.1408, 0.9222, 0.8948], ["Y", 0.2537, 0.7629, 0.5291], ["O", 0.6469, 0.1491, 0.7298], ["Zn", 0.5722, 0.7245, 0.5747], ["O", 0.1907, 0.3674, 0.7964], ["Zn", 0.6301, 0.1546, 0.6727], ["O", 0.677, 0.8792, 0.9122], ["O", 0.3053, 0.3118, 0.555], ["O", 0.1769, 0.7999, 0.5918], ["O", 0.0385, 0.7572, 0.9513], ["O", 0.2476, 0.1579, 0.6202], ["Y", 0.6577, 0.1807, 0.5205], ["Y", 0.6103, 0.6931, 0.9107], ["Zn", 0.2074, 0.0028, 0.4815], ["O", 0.2649, 0.9647, 0.5383], ["Zn", 0.1411, 0.2965, 0.7431], ["O", 0.6974, 0.0715, 0.9674], ["O", 0.6291, 0.6174, 0.975], ["O", 0.0582, 0.1369, 0.5508], ["Y", 0.6974, 0.4284, 0.584], ["Y", 0.814, 0.2489, 0.7488], ["O", 0.0532, 0.6679, 0.5407], ["O", 0.0351, 0.9973, 0.4748], ["O", 0.4772, 0.1251, 0.6513], ["O", 0.2267, 0.5443, 0.7286], ["O", 0.5869, 0.8532, 0.6137], ["O", 0.9246, 0.8963, 0.725], ["O", 0.538, 0.0297, 0.7972], ["O", 0.4951, 0.1881, 0.9472], ["O", 0.6867, 0.7392, 0.4698], ["Zn", 0.0327, 0.5148, 0.5198], ["Zn", 0.7433, 0.6474, 0.5119], ["O", 0.9887, 0.2861, 0.9481], ["O", 0.9912, 0.6888, 0.7882], ["Y", 0.8756, 0.8483, 0.9187], ["O", 0.9744, 0.4694, 0.469], ["O", 0.2122, 0.6371, 0.8077], ["O", 0.9626, 0.6214, 0.6964], ["O", 0.0681, 0.9766, 0.8047], ["Zn", 0.292, 0.7827, 0.6296], ["Zn", 0.1509, 0.6886, 0.7571], ["O", 0.1789, 0.7851, 0.7108], ["Zn", 0.5204, 0.1898, 0.8907], ["O", 0.2477, 0.5761, 0.9531], ["O", 0.5451, 0.558, 0.5797], ["Zn", 0.0423, 0.1751, 0.6727], ["Y", 0.1123, 0.8061, 0.8394], ["O", 0.1303, 0.1155, 0.9798], ["Y", 0.4384, 0.2337, 0.596], ["O", 0.3302, 0.9835, 0.7366], ["Zn", 0.9016, 0.9622, 0.779], ["O", 0.2726, 0.839, 0.4682], ["Zn", 0.3982, 0.5592, 0.6113], ["O", 0.361, 0.6584, 0.6588], ["O", 0.8661, 0.8741, 0.9859], ["Y", 0.5283, 0.9803, 0.9487], ["Zn", 0.1401, 0.6288, 0.6823], ["O", 0.9158, 0.8545, 0.8534], ["O", 0.5246, 0.0669, 0.5646], ["O", 0.0496, 0.007, 0.6552], ["O", 0.9828, 0.2906, 0.6248], ["Zn", 0.6128, 0.7762, 0.7655], ["O", 0.6214, 0.1158, 0.4501], ["O", 0.9513, 0.9255, 0.5724], ["Zn", 0.4761, 0.981, 0.6191], ["Y", 0.1747, 0.3463, 0.6109], ["Zn", 0.8175, 0.2176, 0.6317], ["O", 0.8836, 0.2221, 0.6896], ["O", 0.9838, 0.37, 0.7522], ["O", 0.8542, 0.1237, 0.8], ["Zn", 0.3988, 0.9362, 0.7876], ["Zn", 0.9531, 0.2697, 0.5652], ["O", 0.772, 0.4215, 0.7212], ["O", 0.3741, 0.3814, 0.4575], ["O", 0.7688, 0.0175, 0.5234], ["Zn", 0.1949, 0.0573, 0.7753], ["Y", 0.3967, 0.6952, 0.8333], ["Zn", 0.3776, 0.4706, 0.9264], ["Y", 0.6362, 0.9573, 0.8512], ["O", 0.1406, 0.631, 0.4483], ["Zn", 0.1, 0.3212, 0.9049], ["O", 0.4568, 0.5179, 0.7994], ["Y", 0.2322, 0.7811, 0.9413], ["O", 0.9186, 0.0464, 0.9137], ["O", 0.475, 0.0118, 0.8858], ["O", 0.7386, 0.6658, 0.7614], ["O", 0.2927, 0.5823, 0.5615], ["O", 0.7555, 0.2781, 0.4751], ["O", 0.444, 0.7673, 0.771], ["O", 0.7966, 0.5064, 0.5325], ["Zn", 0.7116, 0.9194, 0.4806], ["Zn", 0.138, 0.6223, 0.5903], ["Zn", 0.5078, 0.7471, 0.4808], ["O", 0.385, 0.3926, 0.9778], ["Zn", 0.1836, 0.55, 0.894], ["O", 0.7571, 0.0501, 0.6421], ["Zn", 0.4387, 0.9586, 0.5293], ["O", 0.4553, 0.2748, 0.846], ["Zn", 0.9303, 0.766, 0.5567], ["Y", 0.3566, 0.4339, 0.6948], ["O", 0.3011, 0.8756, 0.8302], ["Zn", 0.9485, 0.0278, 0.5225], ["Y", 0.0185, 0.4894, 0.8039], ["Zn", 0.2935, 0.4981, 0.7824], ["O", 0.4757, 0.5575, 0.888], ["Zn", 0.0857, 0.0522, 0.9294], ["Zn", 0.8871, 0.9594, 0.6691], ["O", 0.3134, 0.9615, 0.9551], ["O", 0.1127, 0.5296, 0.6361], ["O", 0.3434, 0.9268, 0.653], ["O", 0.8338, 0.5152, 0.8258], ["Zn", 0.651, 0.9957, 0.7518], ["O", 0.0755, 0.3793, 0.5491], ["O", 0.7388, 0.8931, 0.7912], ["O", 0.4519, 0.783, 0.5373], ["O", 0.2598, 0.3896, 0.8904], ["Y", 0.8592, 0.4727, 0.8908], ["Y", 0.413, 0.4535, 0.5266], ["O", 0.1393, 0.168, 0.8782], ["Y", 0.9479, 0.4196, 0.6834], ["O", 0.5352, 0.4881, 0.7096], ["Zn", 0.7459, 0.242, 0.8353], ["Y", 0.1394, 0.0044, 0.5925], ["O", 0.2286, 0.1737, 0.4744], ["O", 0.7587, 0.4063, 0.9444]]}, "definitions": "The barrier for holes is the channel's valence edge less the insulator's, and that for electrons is the insulator's conduction edge less the channel's. By our own rule, the glass's valence edge passes over one filled level for every 20 anions, which in oxides usually puts it 0.2 to 0.7 eV under the highest, and with nitrogen can put it further. Its conduction edge passes over up to as many empty levels that are spread over fewer than ten atoms.", "run_times": ["r²SCAN and HSE06 on the channel's crystal in our DFT code (8 atoms): 41 s on 16 vCPUs (AMD EPYC).", "melt, quench and vibrations of the glass with PET-MAD, 6 runs (121 atoms): 2,053 to 3,051 s each on 4 vCPUs (AMD EPYC).", "r²SCAN relaxation of the glass in our DFT code, 6 runs (121 atoms): 161 to 612 s each on 16 vCPUs (AMD EPYC).", "levels of the glass in our DFT code, once with HSE06 and twice with dielectric-dependent PBE0, 6 runs (121 atoms): 383 to 697 s each on 16 vCPUs (AMD EPYC, Intel Xeon).", "melt and quench of the insulator on the channel with PET-MAD, 10 runs (254 atoms): 945 to 2,934 s each on 16 vCPUs (AMD EPYC, Intel Xeon).", "r²SCAN relaxation of the stack in our DFT code, 10 runs (254 atoms): 302 to 843 s each on 16 vCPUs (Intel Xeon)."]}